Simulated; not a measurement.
{"material": "amorphous SiO₂/largely crystalline HfO₂ with an oxide layer of 50% Ca and 50% Y", "family": "dipole layers between amorphous silica and largely crystalline hafnia", "design": {"dopant": "Ca", "codopant": "Y", "share": 50}, "added_cations_1e14_per_cm2": {"Ca": 3.63, "Y": 3.63}, "method": "Learned potentials made this structure. NEP89 quenched the two films, and PET-MAD relaxed them, and then, with every mass set to 25 u, melted the middle of the stack at 5000 K, held it at 3200 K for 4.5 ps, cooled it to 1400 K in 9 ps and then to 100 K, and relaxed it. r²SCAN at 500 eV (PAW, Γ point, dipole correction) then relaxed it for up to 12 steps, towards 0.12 eV/Å. Atoms tagged 0 stayed where the potentials put them, and those tagged 2 moved as one body. The undoped stacks' and crystalline oxides' values were calculated beforehand in the DFT code, with the same PAW files. A threshold shift is the vacuum step of a blank, which is the same stack with a layer of HfO₂, less this stack's.", "check_against_measurements": "This method missed its check: for six elements, differences between mean shifts were 0.32 V off, where 0.25 was allowed and predicting no change gives 0.44. That supports a large change's direction, and not its size. The other quantities are unchecked. No measured shift was compared for Ca. Measured with Y alone, in other stacks: −0.14 V for 0.1 nm of its oxide, and −0.22 V for 0.7 nm (Zheng et al., IEEE Transactions on Electron Devices, 2022).", "limits": "There is no silicon channel, gate metal or fixed charge, and the layer was put at the interface by hand. The potentials have no explicit long-range electrostatics. PET-MAD's energies favour large dipoles more than r²SCAN's do, so it probably exaggerates differences between layers. The slab's free faces can set its gap. The melt's height is fixed by an assumed volume for each oxide, which the added thickness mostly repeats.", "note": "This is one small glass. Its step scatters from glass to glass by 0.6 to 1.2 V, depending on the layer, so only the mean of many is a prediction. A state's shares are as the DFT code divides it among the atoms, and another division would give other shares.", "zero_of_the_shifts": "The blank only adds HfO₂ to HfO₂, which should shift nothing, yet its vacuum step lies 0.26 ± 0.05 V from that of the stack with no layer, for an unknown cause. So the zero of these shifts is unsure by about that much, and those from the blank were mostly more negative than the measured ones.", "threshold_shift_of_all_cells_V": {"mean": -0.735, "standard_error": 0.08, "cells": 128, "mean_from_the_stack_with_no_layer": -0.47}, "r2SCAN": {"vacuum_step_hafnia_less_silica_eV": -1.177, "slab_gap_eV": 4.398, "highest_filled_state_shares": {"Si": 0.04, "O": 0.95, "Hf": 0.01, "Y": 0.0, "Ca": 0.01}, "lowest_empty_state_shares": {"Si": 0.0, "O": 0.4, "Hf": 0.6, "Y": 0.0, "Ca": 0.0}, "threshold_shift_V": -0.689, "largest_force_left_eV_per_angstrom": 0.102, "dopants": {"Ca": {"effective_coordination_number": 4.74, "oxygen_bond_angstrom": 2.319, "share_of_its_oxygens_on_Si": 0.65, "share_of_its_oxygens_on_Hf": 0.4}, "Y": {"effective_coordination_number": 5.1, "oxygen_bond_angstrom": 2.243, "share_of_its_oxygens_on_Si": 0.5, "share_of_its_oxygens_on_Hf": 0.5}}, "Si_O_Si_bridges": 40, "oxygens_on_one_Si": 16, "O_O_bonds": 0}, "structure_from_the_learned_potentials": {"cell_angstrom": [10.5, 10.5, 29.0], "elements": "Si O O O O Si O Si O O O O O O O O Si O O O O Si Si O Si Si Si Si O O O O O O O O O Si O O O Si Si O O O Si O Si Si Si Si O O Si O O O O O O O Si Si O O Si Si O Si O O O O O O O Hf O O O O O O Hf Hf Hf Hf Hf Hf Hf O O Hf Hf Hf Hf Hf Hf Hf Hf Hf Hf O O O O O Hf O O O Hf O O Hf O O O O O O O O O O O O O Hf O O Hf O O O O O Hf O O O O O Y Y O Ca O Ca O O Ca O O O Y Y Ca O O O", "tags": "000001100110010111111111100010001000000110111110011101001001010011111110221112121112121112222121111112212212211121221112221222122211222211122112111111111111111111", "positions_angstrom": [[9.438, 1.567, 7.349], [3.667, 6.087, 7.508], [10.252, 8.343, 5.728], [7.912, 2.169, 7.502], [0.241, 3.894, 8.63], [9.906, 9.107, 11.989], [3.628, 9.423, 12.94], [0.986, 3.529, 7.257], [6.335, 0.138, 7.263], [7.062, 5.74, 11.39], [6.964, 10.011, 14.694], [3.45, 8.221, 9.032], [4.907, 9.695, 5.372], [1.255, 1.844, 11.0], [9.073, 8.654, 8.228], [2.63, 3.834, 11.889], [1.279, 4.777, 12.276], [1.998, 6.133, 12.697], [0.36, 5.034, 10.957], [6.336, 0.914, 11.662], [0.615, 8.824, 12.934], [6.309, 6.927, 10.586], [8.818, 2.336, 18.848], [0.451, 3.94, 13.387], [9.902, 4.804, 9.68], [6.342, 1.71, 7.619], [2.511, 9.424, 8.442], [1.383, 8.343, 5.932], [8.504, 9.029, 12.914], [2.467, 2.821, 7.379], [5.47, 8.047, 7.312], [5.261, 2.635, 6.802], [5.959, 3.504, 11.038], [9.355, 0.16, 6.568], [1.267, 4.969, 6.583], [10.402, 2.577, 6.493], [9.43, 6.233, 8.968], [3.481, 10.419, 5.783], [10.253, 1.352, 8.743], [1.684, 10.218, 9.572], [5.376, 6.342, 9.376], [2.72, 5.62, 6.262], [3.233, 0.086, 13.941], [8.587, 3.97, 10.227], [5.898, 1.772, 9.149], [5.332, 7.591, 11.624], [2.676, 2.207, 11.734], [7.583, 8.795, 5.983], [6.082, 9.27, 6.448], [5.582, 1.921, 10.719], [5.772, 10.291, 15.818], [8.958, 7.687, 9.483], [2.229, 6.995, 5.498], [9.465, 0.387, 14.434], [9.071, 9.065, 6.639], [2.196, 9.582, 5.213], [2.792, 1.532, 13.239], [1.453, 8.596, 7.538], [3.56, 4.339, 5.595], [7.414, 7.884, 9.929], [3.37, 10.364, 7.424], [9.846, 8.05, 10.761], [4.518, 7.212, 8.321], [3.714, 2.834, 6.282], [9.014, 8.608, 15.724], [7.881, 3.666, 12.823], [8.546, 9.571, 14.502], [7.418, 4.163, 11.378], [9.964, 0.076, 11.162], [0.502, 0.725, 10.061], [3.942, 1.808, 10.85], [3.457, 1.497, 5.352], [0.3, 9.908, 21.76], [3.804, 2.134, 21.969], [0.853, 9.331, 17.838], [2.157, 10.042, 14.986], [5.44, 0.626, 19.891], [7.302, 0.662, 23.349], [5.659, 3.471, 20.01], [7.298, 9.908, 21.762], [3.69, 1.089, 18.131], [5.599, 6.051, 19.759], [2.087, 3.654, 20.146], [5.55, 7.068, 23.78], [7.284, 4.94, 19.554], [3.802, 0.66, 23.348], [5.554, 7.634, 18.23], [7.24, 9.865, 19.705], [2.033, 7.597, 17.994], [2.051, 8.499, 22.245], [9.051, 3.252, 22.265], [9.049, 4.626, 23.734], [2.052, 1.812, 23.784], [8.871, 7.215, 17.261], [5.551, 8.498, 22.245], [0.39, 10.06, 19.631], [1.942, 2.411, 18.47], [5.478, 2.013, 18.513], [3.932, 5.638, 15.801], [3.848, 4.939, 19.573], [3.627, 10.15, 19.647], [7.3, 5.918, 23.359], [3.8, 5.919, 23.359], [5.568, 8.671, 20.06], [9.05, 7.067, 23.78], [5.549, 9.873, 23.712], [7.095, 6.064, 17.608], [2.049, 4.626, 23.733], [5.552, 3.25, 22.265], [9.23, 5.733, 15.991], [3.812, 3.507, 18.118], [1.95, 8.793, 20.138], [0.3, 5.918, 23.358], [4.061, 6.231, 17.771], [3.799, 4.658, 21.78], [0.302, 0.662, 23.348], [7.659, 1.21, 19.012], [1.598, 2.189, 16.511], [9.234, 3.004, 15.36], [0.3, 4.66, 21.778], [5.55, 4.627, 23.733], [7.301, 4.66, 21.779], [3.726, 8.713, 18.291], [0.301, 2.137, 21.969], [9.054, 9.871, 23.713], [2.05, 7.068, 23.778], [1.922, 0.873, 19.854], [3.801, 7.382, 21.963], [0.3, 7.381, 21.961], [9.051, 8.497, 22.245], [9.107, 9.195, 20.126], [8.923, 5.948, 19.761], [2.053, 3.251, 22.265], [9.052, 1.81, 23.786], [7.3, 7.381, 21.962], [7.303, 2.136, 21.97], [10.168, 1.436, 18.545], [7.457, 8.538, 18.216], [0.333, 5.217, 19.637], [5.554, 1.811, 23.787], [2.052, 9.873, 23.713], [2.175, 6.147, 19.532], [0.11, 6.822, 18.196], [3.796, 9.907, 21.76], [9.429, 2.331, 13.368], [0.525, 4.228, 15.806], [7.825, 3.432, 18.004], [3.764, 2.487, 15.733], [2.115, 6.979, 16.099], [0.429, 0.295, 16.156], [5.4, 4.237, 15.691], [5.49, 8.876, 16.497], [5.901, 9.494, 12.576], [9.052, 3.328, 20.125], [0.531, 4.024, 18.087], [2.637, 4.34, 15.233], [7.576, 4.312, 15.938], [2.249, 7.908, 14.005], [4.251, 5.69, 12.329], [6.06, 1.091, 16.766], [4.605, 0.47, 14.811], [4.241, 6.733, 14.248]]}, "structure_after_r2SCAN": {"cell_angstrom": [10.5, 10.5, 29.0], "elements": "Si O O O O Si O Si O O O O O O O O Si O O O O Si Si O Si Si Si Si O O O O O O O O O Si O O O Si Si O O O Si O Si Si Si Si O O Si O O O O O O O Si Si O O Si Si O Si O O O O O O O Hf O O O O O O Hf Hf Hf Hf Hf Hf Hf O O Hf Hf Hf Hf Hf Hf Hf Hf Hf Hf O O O O O Hf O O O Hf O O Hf O O O O O O O O O O O O O Hf O O Hf O O O O O Hf O O O O O Y Y O Ca O Ca O O Ca O O O Y Y Ca O O O", "tags": "000001100110010111111111100010001000000110111110011101001001010011111110221112121112121112222121111112212212211121221112221222122211222211122112111111111111111111", "positions_angstrom": [[9.438, 1.567, 7.349], [3.667, 6.087, 7.508], [10.252, 8.343, 5.728], [7.912, 2.169, 7.502], [0.241, 3.894, 8.63], [10.027, 9.257, 11.919], [3.817, 9.903, 12.816], [0.986, 3.529, 7.257], [6.335, 0.138, 7.263], [6.988, 5.792, 11.44], [7.291, 10.755, 14.44], [3.45, 8.221, 9.032], [4.907, 9.695, 5.372], [1.376, 2.048, 10.88], [9.073, 8.654, 8.228], [2.837, 4.11, 11.674], [1.613, 5.198, 12.033], [2.391, 6.514, 12.455], [0.714, 5.385, 10.702], [6.412, 0.775, 11.549], [0.748, 8.968, 12.848], [6.286, 6.978, 10.563], [9.149, 3.219, 18.536], [0.704, 4.503, 13.174], [10.061, 4.905, 9.696], [6.342, 1.71, 7.619], [2.511, 9.424, 8.442], [1.383, 8.343, 5.932], [8.66, 9.301, 12.87], [2.467, 2.821, 7.379], [5.47, 8.047, 7.312], [5.261, 2.635, 6.802], [6.261, 3.404, 11.172], [9.355, 0.16, 6.568], [1.267, 4.969, 6.583], [10.402, 2.577, 6.493], [9.43, 6.233, 8.968], [3.481, 10.419, 5.783], [10.253, 1.352, 8.743], [1.761, 10.294, 9.564], [5.41, 6.352, 9.349], [2.72, 5.62, 6.262], [3.444, 0.548, 13.848], [8.896, 4.101, 10.586], [5.946, 1.855, 9.14], [5.327, 7.686, 11.578], [2.796, 2.479, 11.603], [7.583, 8.795, 5.983], [6.082, 9.27, 6.448], [5.723, 1.902, 10.722], [6.112, 11.048, 15.544], [8.99, 7.706, 9.491], [2.229, 6.995, 5.498], [9.823, 0.848, 14.105], [9.071, 9.065, 6.639], [2.196, 9.582, 5.213], [2.839, 1.945, 13.162], [1.453, 8.596, 7.538], [3.56, 4.339, 5.595], [7.456, 7.875, 9.954], [3.37, 10.364, 7.424], [9.886, 8.142, 10.744], [4.518, 7.212, 8.321], [3.714, 2.834, 6.282], [9.217, 9.231, 15.583], [7.999, 4.029, 13.075], [8.805, 10.121, 14.312], [7.551, 4.289, 11.544], [10.104, 0.207, 11.118], [0.614, 0.844, 10.026], [4.081, 1.962, 10.837], [3.457, 1.497, 5.352], [0.634, 10.884, 21.44], [4.138, 3.111, 21.648], [1.19, 10.195, 17.553], [2.415, 10.458, 14.91], [5.804, 1.529, 19.532], [7.637, 1.638, 23.028], [5.951, 4.371, 19.667], [7.632, 10.884, 21.441], [4.073, 2.047, 17.803], [5.9, 6.959, 19.542], [2.431, 4.573, 19.833], [5.884, 8.045, 23.459], [7.528, 5.818, 19.198], [4.136, 1.637, 23.027], [5.861, 8.511, 17.968], [7.587, 10.724, 19.39], [2.36, 8.437, 17.65], [2.385, 9.476, 21.924], [9.386, 4.229, 21.944], [9.383, 5.603, 23.413], [2.386, 2.788, 23.464], [9.115, 7.834, 17.078], [5.885, 9.475, 21.924], [0.734, 10.961, 19.313], [2.306, 3.311, 18.162], [5.889, 2.905, 18.174], [4.304, 6.214, 15.722], [4.147, 5.862, 19.286], [3.976, 11.06, 19.312], [7.634, 6.895, 23.038], [4.134, 6.895, 23.038], [5.863, 9.606, 19.76], [9.384, 8.044, 23.459], [5.884, 10.849, 23.391], [7.255, 6.84, 17.335], [2.383, 5.603, 23.413], [5.886, 4.227, 21.945], [9.501, 6.325, 15.793], [4.097, 4.505, 17.721], [2.298, 9.732, 19.839], [0.634, 6.894, 23.037], [4.354, 7.138, 17.554], [4.133, 5.635, 21.459], [0.636, 1.638, 23.027], [8.033, 2.061, 18.727], [1.953, 2.981, 16.22], [9.722, 3.502, 15.204], [0.634, 5.636, 21.457], [5.885, 5.603, 23.412], [7.635, 5.637, 21.458], [4.034, 9.623, 17.958], [0.635, 3.113, 21.648], [9.388, 10.848, 23.392], [2.384, 8.044, 23.457], [2.283, 1.782, 19.514], [4.135, 8.359, 21.642], [0.634, 8.358, 21.64], [9.385, 9.474, 21.924], [9.455, 10.086, 19.824], [9.195, 6.838, 19.223], [2.387, 4.227, 21.944], [9.386, 2.787, 23.466], [7.635, 8.358, 21.641], [7.637, 3.113, 21.649], [10.518, 2.346, 18.258], [7.784, 9.315, 17.988], [0.659, 6.114, 19.285], [5.888, 2.788, 23.466], [2.386, 10.85, 23.392], [2.479, 7.071, 19.254], [0.464, 7.69, 17.888], [4.13, 10.883, 21.439], [9.796, 2.824, 13.218], [0.931, 4.963, 15.494], [8.078, 4.22, 17.672], [4.091, 3.111, 15.44], [2.365, 7.443, 15.882], [0.718, 1.105, 15.894], [5.762, 4.829, 15.361], [5.852, 9.634, 16.219], [6.039, 9.476, 12.66], [9.382, 4.264, 19.774], [0.93, 4.913, 17.755], [3.086, 4.999, 14.786], [7.96, 4.829, 15.467], [2.539, 8.326, 13.79], [4.533, 5.792, 12.631], [6.413, 1.877, 16.436], [4.836, 1.074, 14.597], [4.651, 7.366, 14.228]]}, "run_times": ["melt and quench of 2 cells with the learned potential PET-MAD, 64 runs (162 atoms): 2,284 to 5,014 s each on 4 vCPUs (AMD EPYC, Intel Xeon).", "r²SCAN relaxation, 128 runs (162 atoms): 101 to 951 s each on 16 vCPUs (AMD EPYC, Intel Xeon).", "HSE06 single point, 4 runs (162 atoms): 421 to 576 s each on 16 vCPUs (AMD EPYC)."]}